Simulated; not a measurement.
{"formula": "MgRh3In3", "space_group": "R-3m", "property": "electric field gradients and quadrupole couplings", "method": {"name": "r²SCAN", "program": "dft", "known_error": "In our tests on 74 crystals, none a known magnet or with a U, 83 quadrupole couplings lay typically 10% from the measured ones, but small ones can be far off, and in four salts with nearly degenerate d orbitals Fe's Mössbauer splittings were mostly 1.6 to 3 times too large."}, "notes": ["The gradients are for atoms at rest. Vzz is the tensor's principal value of largest size. A coupling is the size of eQVzz/h, for the isotope's tabulated quadrupole moment Q (Stone, IAEA, INDC(NDS)-0833, 2021).", "Spin–orbit coupling is left out, which can move the gradients at and beside In. In our tests it moved some heavy elements' by next to nothing, and Bi's in Bi₂Se₃ by over half.", "The gradients are those of the magnetic state, whose order, uneven filling of the orbitals or slight distortion can give a site a gradient or an asymmetry that the structure's symmetry forbids. Where it makes a site's atoms differ, the largest is given. An NQR line leaves out the hyperfine field of that order, which would split it."], "caution": "Some of these results are doubtful; see the notes after them.", "values": {"sites": {"Mg": {"Vzz_1e21_V_per_m2": 2.13, "asymmetry": 0.0, "isotope": "25Mg", "quadrupole_coupling_size_MHz": 10.3, "highest_NQR_line_MHz": 3.08}, "Rh": {"Vzz_1e21_V_per_m2": 1.38, "asymmetry": 0.42}, "In": {"Vzz_1e21_V_per_m2": 15.8, "asymmetry": 0.27, "Vzz_axis": "at 66° to its shortest bond (to Rh)", "isotope": "115In", "quadrupole_coupling_size_MHz": 294, "highest_NQR_line_MHz": 48.8}}}, "structure": {"cell": {"a": 8.947, "c": 5.457}, "sites": [["Mg", "3a", 0, 0, 0], ["Rh", "9d", 0.5, 0, 0.5], ["In", "9e", 0.5, 0, 0]], "relaxed_in": "r²SCAN", "starting_structure": "a calculated one from the Alexandria database"}, "ground_state": {"method": "r²SCAN", "program": "dft", "energy_above_hull_meV_per_atom": 17, "magnetic_order": "ferromagnetic"}, "notes_on_the_results": {"notes": ["By Löwdin's projections, In's p orbital along the axis of Vzz holds 0.64 electrons, and the two across it 0.78 each on average. These counts move charge from anions to cations, so they compare only between sites with like neighbours, and to about 0.03 electron. In our tests an imbalance of under 0.2 electron followed the gradient poorly.", "At Mg and Rh, a coarser mesh of k-points may change the gradient by up to a quarter, or by 0.04 × 10²¹ V/m² where it is small.", "The remaining notes are on the crystal's structure and ground state.", "DFT often gives a metal weak moments that the real one lacks, so this one's may not be real."]}, "run_times": {"this_property": ["r²SCAN single point with electric field gradients, 2 runs (7 atoms, spin-polarised): 35 s (1,372 k-points) and 53 s (15×15×15 k-mesh) on 16 vCPUs (AMD EPYC).", "r²SCAN single point (7 atoms, 9×9×9 k-mesh, spin-polarised): 67 s on 4 vCPUs (AMD EPYC).", "Together these used 28 vCPU-minutes."]}}